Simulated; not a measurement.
{"formula": "NiRh4", "space_group": "Immm", "property": "optical response and colour of a metal", "method": {"name": "r²SCAN", "program": "dft", "known_error": "In our tests on 21 metals, its reflectance near 633 nm missed the measured one by 4 percentage points in the median, but by 19 to 28 in copper, TiN and AuAl₂, and in an earlier test by 38 in VN."}, "notes": ["The spectrum is that of independent particles, without local fields or spin–orbit coupling. The free electrons' damping isn't calculated, but taken as 0.1 eV. The transitions between bands are smeared by 0.1 eV, and their lifetimes, which would smooth peaks and dips, are left out.", "A reflectance is a flat surface's at normal incidence, and the colour is that of its mirror reflection in daylight. They and ε are means over polarisations. The film is free-standing and has that mean ε, and the sunlight is AM1.5G. The sphere is far smaller than the wavelength, and a value for a range is a mean over photon energy. The dip is the lowest clear local minimum from 390 to 750 nm, and its place is only rough.", "These are the figures of the magnetic order that is given, and can change much with that order. The plasma energy and colour can be far off if the moments are false.", "The lowest plasmon is taken as the first energy at which ε₁ rises through zero with an ε₂ under 2, or under 5 if that zero is sharp. The strongest peak of energy loss can lie far higher. Over 8 eV ε₁ often grazes zero, so the plasmon can be many eV wide, and another zero could have counted. Its energy hasn't been tested against measurement.", "The remaining notes are on the crystal's structure and ground state.", "Another structure of this formula, one from Alexandria in space group I4/m, lies 5 meV per atom below the crystal.", "r²SCAN can give a metal moments that are too large, or that the real one lacks, and can choose the wrong order."], "values": {"unscreened_plasma_energy_of_free_electrons_eV": 6.5, "least_unscreened_plasma_energy_over_polarisations_eV": 5.9, "polarisation_of_plasmon_and_onset": "along a", "lowest_plasmon_eV": 9.07, "interband_onset_eV": null, "reflectance_percent": {"450 nm": 76, "550 nm": 80, "633 nm": 81, "650 nm": 81}, "permittivity_at_633_nm": {"ε1": -35, "ε2": 32}, "dip_in_reflectance": {"wavelength_nm": 410, "reflectance_percent": 73}, "interband_ε2": {"0.5 eV": 208, "0.75 eV": 139, "1 eV": 88, "1.25 eV": 62, "1.5 eV": 50, "2 eV": 30, "3 eV": 16, "5 eV": 4.3}, "plasmonic_quality_−ε1/ε2_at_633_nm": 1.1, "colour_CIELAB": {"L*": 92, "a*": 0, "b*": 3, "C*": 3}, "sunlight_absorbed_by_an_opaque_piece_percent": 18, "daylight_through_a_10_nm_film_percent": 11, "width_of_hyperbolic_range_eV": 0.0, "absorption_of_a_small_sphere_in_water_um2_per_um3": {"400 to 700 nm": 7.1, "700 to 1350 nm": 1.5}, "mean_interband_ε2_from_800_to_2500_nm": 101}, "structure": {"cell": {"a": 2.67, "b": 3.741, "c": 13.24}, "sites": [["Ni", "2a", 0, 0, 0], ["Rh", "4i", 0, 0, 0.1977], ["Rh", "4i", 0, 0, 0.4032]], "relaxed_in": "r²SCAN", "starting_structure": "a calculated one from the Alexandria database"}, "ground_state": {"method": "r²SCAN", "program": "dft", "energy_above_hull_meV_per_atom": 30, "magnetic_order": "ferromagnetic"}, "notes_on_the_results": {"notes": ["The free electrons' plasma energy is 6.50 eV (7.2 along a, 5.9 along b and 6.3 along c). The plasmon is given for light polarised along a, where the crystal conducts best. With the transitions between bands, the lowest plasmon lies at 9.07 eV, where that polarisation's ε₁ rises through zero and ε₂, with the free electrons' part, is 1.5.", "For light polarised along a, the ε₂ of the transitions between bands is already over 1 at 0.3 eV, the lowest energy that is looked at, so no onset is given. A clear window, in which it stays under 1 just above the plasmon, is looked for only where the plasmon lies under 5 eV.", "The absorption of a small sphere of it in water has no strong, clear peak between 0.5 and 5 eV, but rises to 94 μm² per μm³ by 5 eV. The sphere's plasmon needs ε₁ near −3.5 and a small ε₂."]}, "run_times": {"this_property": ["r²SCAN single point with independent-particle optics (5 atoms, 1,280 k-points, 640-point k-mesh for the optics, 93 bands, k·p interpolation between the k-points, spin-polarised): 4.8 min on 4 vCPUs (Intel Xeon)."]}}